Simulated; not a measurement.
{"formula": "CsSbF6", "space_group": "R-3", "property": "Seebeck coefficient against doping and temperature", "of": {"carriers": "electrons"}, "method": {"name": "Boltzmann equation at a constant relaxation time, on HSE06's bands with spin–orbit coupling, as our own script fitted them to its levels and r²SCAN's", "program": "The DFT code and BoltzTraP2 26.3.1", "known_error": "In our only tests with gaps over 1 eV in r²SCAN, on three oxides and TiCoSb, whose gaps reach 2.2 eV, it fell short of all 14 measured coefficients, typically by a third."}, "notes": ["BoltzTraP2 interpolated the bands from 78 k-points that symmetry leaves distinct, and misses further points near the edges by about 1 meV.", "Each mass is that of one parabolic band with as many electrons and the same conductivity or Seebeck coefficient.", "The values without an axis are for grains of all orientations side by side.", "While one sign of carrier conducts, the coefficient depends on how the relaxation time changes with energy, and not on its length. The second set of values has scattering in proportion to the density of states, which in doped crystals missed measurements by more, nearly always falling short, and sometimes had the wrong sign.", "The highest power factor is sought among the dopings of 10¹⁷ to 10²¹ per cm³ that give the coefficient the carriers' own sign, and leave the Fermi level within 0.5 eV of the gap.", "Doping only moves the Fermi level in the static crystal's bands, which is crude at 10²¹ per cm³. Phonon drag and polarons are left out, and whether the crystal can be so doped or so heated isn't calculated.", "The remaining notes are on the crystal's structure and ground state.", "The gap of a halide in r²SCAN is typically 25 to 35% too narrow, by our tests."], "structure": {"cell": {"a": 7.867, "c": 8.088}, "sites": [["Cs", "3a", 0, 0, 0], ["Sb", "3b", 0, 0, 0.5], ["F", "18f", 0.051, 0.2156, 0.6376]], "relaxed_in": "r²SCAN", "starting_structure": "a measured one from the Crystallography Open Database"}, "values": {"net_doping_per_cm3": [1e+18, 1e+19, 1e+20, 1e+21], "seebeck_coefficient_microvolt_per_K": {"300 K": [-464, -270, -104, -25], "600 K": [-555, -358, -174, -48], "900 K": [-609, -412, -221, -69]}, "seebeck_coefficient_with_scattering_by_density_of_states_microvolt_per_K": {"300 K": [-412, -220, -68, -2], "600 K": [-501, -305, -125, -6], "900 K": [-552, -354, -165, -15]}, "seebeck_coefficient_by_axis_microvolt_per_K": {"a": {"300 K": [-464, -270, -104, -25], "600 K": [-555, -358, -173, -48], "900 K": [-609, -412, -220, -69]}, "c": {"300 K": [-464, -269, -104, -25], "600 K": [-556, -359, -174, -49], "900 K": [-610, -412, -221, -70]}}, "conductivity_over_relaxation_time_1e18_per_ohm_m_s": {"300 K": [0.034, 0.34, 3.2, 23], "600 K": [0.032, 0.32, 3.1, 22], "900 K": [0.029, 0.29, 2.8, 21]}, "conductivity_over_relaxation_time_by_axis_1e18_per_ohm_m_s": {"a": {"300 K": [0.035, 0.35, 3.4, 24], "600 K": [0.033, 0.33, 3.2, 23], "900 K": [0.03, 0.3, 2.9, 21]}, "c": {"300 K": [0.032, 0.31, 3.0, 22], "600 K": [0.029, 0.29, 2.8, 21], "900 K": [0.027, 0.27, 2.6, 19]}}, "fermi_level_above_the_conduction_band_bottom_eV": {"300 K": [-0.07, -0.01, 0.09, 0.38], "600 K": [-0.21, -0.08, 0.06, 0.37], "900 K": [-0.36, -0.18, 0.02, 0.35]}, "conductivity_mass_in_electron_masses": {"300 K": [0.83, 0.83, 0.87, 1.2], "600 K": [0.89, 0.89, 0.92, 1.3], "900 K": [0.96, 0.97, 1.0, 1.4]}, "seebeck_mass_in_electron_masses": {"300 K": [0.8, 0.8, 0.81, 0.83], "600 K": [0.81, 0.81, 0.82, 0.82], "900 K": [0.82, 0.82, 0.82, 0.79]}, "highest_power_factor_over_relaxation_time_1e10_W_per_m_K2_s": {"300 K": 3.6, "600 K": 9.4, "900 K": 16}, "doping_at_that_power_factor_per_cm3": {"300 K": 6e+19, "600 K": 2e+20, "900 K": 3e+20}, "seebeck_coefficient_at_that_power_factor_microvolt_per_K": {"300 K": -136, "600 K": -141, "900 K": -152}, "gap_of_these_bands_eV": 7.83}, "ground_state": {"method": "r²SCAN", "program": "dft", "energy_above_hull_meV_per_atom": 0, "magnetic_order": "none"}, "notes_on_the_results": {"notes": ["The bands are r²SCAN's, corrected by a fit to HSE06's own levels at 61 k-points. Near the edges the fit misses a point that is left out of it by about 8 meV, on average.", "The bands have a gap of 7.83 eV, against a gap of 6.39 eV in r²SCAN with spin–orbit coupling.", "Within 0.3 eV of their bottom, the conduction bands have minima at Γ (one valley)."]}, "run_times": {"this_property": ["r²SCAN+SOC single point with band energies, 3 runs (8 atoms, 81 k-points): from 7 s (bands at 12 k-points) to 13 s (bands at 50 k-points) on 16 vCPUs (Intel Xeon), summing to 32 s.", "r²SCAN+SOC single point with band energies (8 atoms, 81 k-points, bands at 8 k-points): 17 s on 4 vCPUs (Intel Xeon).", "Gaussian-process model of a hybrid's correction to the bands, 4 runs: 2 s each on 4 vCPUs (AMD EPYC), summing to 8 s.", "HSE06+SOC single point with band energies, 3 runs (8 atoms, 54 k-points, light settings): from 1.7 min to 2.1 min (both of those: bands at 15 k-points) on 16 vCPUs (Intel Xeon), summing to 5.9 min.", "BoltzTraP2, band interpolation and Boltzmann transport (8 atoms, 14 bands, 78 irreducible k-points): 7 s on 4 vCPUs (AMD EPYC).", "BoltzTraP2, band interpolation and search for valleys (8 atoms, 14 bands, 78 irreducible k-points): 2 s on 4 vCPUs (AMD EPYC).", "Together these used 1.8 vCPU-hours."]}}